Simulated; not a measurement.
{"formula": "Sb3O4F", "space_group": "Cc", "property": "effective masses", "method": {"name": "r²SCAN+rVV10 without spin–orbit coupling or phonons, as the bare bands' conductivity masses, averaged over each edge's carriers at 300 K", "program": "The DFT code and BoltzTraP2 26.3.1", "known_error": "We have no test on bands as narrow as its holes', whose masses depend strongly on the functional, and whose real carriers often hop as small polarons, while in our tests the electrons' masses of 12 semiconductors were 8% off HSE06's."}, "notes": ["The layers lie in the bc plane.", "A carrier's mass is the harmonic mean over directions.", "The distance to the next band is the least at one k-point, among the states within 0.1 eV of the edge.", "Spin–orbit coupling on its heavy atoms can change the masses markedly.", "Values are capped at 50 mₑ. A heavier mass is only rough, and the interpolation's noise can make it far too light.", "Coordinates of k are in the reciprocal axes of the conventional cell.", "The remaining notes are on the crystal's structure and ground state.", "The gap in r²SCAN+rVV10 is typically 20 to 30% too narrow, by our tests."], "caution": "Some of these results are doubtful; see the notes after them.", "structure": {"cell": {"a": 20.476, "b": 4.852, "c": 5.597, "beta": 102.66}, "sites": [["Sb", "4a", 0, 0.1992, 0], ["Sb", "4a", 0.1517, 0.2501, 0.6806], ["Sb", "4a", 0.3476, 0.2081, 0.7164], ["O", "4a", 0.0593, 0.1232, 0.6554], ["O", "4a", 0.134, 0.413, 0.3501], ["O", "4a", 0.3939, 0.0483, 0.4704], ["O", "4a", 0.4474, 0.4367, 0.7533], ["F", "4a", 0.2833, 0.1128, 0.1009]], "relaxed_in": "r²SCAN+rVV10", "starting_structure": "a calculated one from the Alexandria database"}, "values": {"electron_mass_mₑ": 1.5, "electron_masses_by_direction_mₑ": {"at 5° from the normal to the ab plane": 0.88, "along b": 1.9, "at 5° from a": 3.0}, "electron_mass_within_layers_mₑ": 1.2, "electron_density_of_states_mass_mₑ": 1.8, "effective_density_of_conduction_states_at_300_K_per_cm3": 6e+19, "conduction_bottom_at": "Γ", "distance_to_the_next_conduction_band_eV": 0.3, "hole_mass_mₑ": 5.6, "hole_masses_by_direction_mₑ": {"along c": 2.9, "along b": 5.4, "normal to the bc plane": "over 50"}, "hole_mass_within_layers_mₑ": 3.8, "hole_density_of_states_mass_mₑ": 7.4, "effective_density_of_valence_states_at_300_K_per_cm3": 5e+20, "valence_top_at": "zone-boundary point k = (0.5, 0.5, 0)", "distance_to_the_next_valence_band_eV": 0.47}, "ground_state": {"method": "r²SCAN+rVV10", "program": "dft", "energy_above_hull_meV_per_atom": 30, "magnetic_order": "none"}, "notes_on_the_results": {"notes": ["Holes, whose edge lies at the zone-boundary point k = (0.5, 0.5, 0): 2.90 mₑ along c, 5.42 along b and 140 normal to the bc plane, with a harmonic mean of 5.59. Within the layers the mass runs from 2.90 mₑ along c to 5.42 along b, with a harmonic mean of 3.77. Their density-of-states mass, with all bands and valleys, is 7.38 mₑ. At the edge's own wavevector, the next band lies 0.69 eV lower. Among the states within 0.1 eV of the edge, that vertical distance falls to about 0.47 eV.", "With spin–orbit coupling the conduction bottom is at a point near k = (0.25, 0, −0.06), so the electrons' masses may differ from these.", "The remaining notes are on the crystal's structure and ground state.", "Another structure of this formula, one from the Materials Project in space group P2/c, whose strongest bonds, judged by their lengths, form a three-dimensional network, lies 21 meV per atom below the crystal."]}, "run_times": {"this_property": ["r²SCAN+rVV10 single point with band energies, 5 runs (16 atoms, 36 k-points): from 11 s (bands at 59 k-points) to 42 s (bands at 293 k-points) on 16 vCPUs (AMD EPYC), summing to 2.4 min.", "r²SCAN+rVV10 single point with band energies (16 atoms, 36 k-points, bands at 1 k-point): 10 s on 4 vCPUs (AMD EPYC).", "BoltzTraP2, band interpolation and Boltzmann transport (16 atoms, 4 bands, 580 irreducible k-points): 6 s on 4 vCPUs (AMD EPYC).", "Together these used 39 vCPU-minutes."]}}